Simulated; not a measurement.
{"formula": "Y2CS", "space_group": "R-3m", "property": "dielectric response", "method": {"name": "r²SCAN perturbation theory, at 0 K", "program": "dft", "known_error": "In our tests against measurements, in r²SCAN, electronic permittivities of main-group and closed-shell compounds were typically 4% too high (65 crystals), and static ones over 40 were from 6 to 130% too high, the largest worst (8, mostly measured at room temperature)."}, "notes": ["The indices and the reflectance, at normal incidence, hold well below the gap and above the vibrations, and the polarisability is by Clausius and Mossotti's relation. A single permittivity is a mean over directions, and the single index and the reflectance follow from the mean electronic permittivity. The principal indices are listed lowest first, and the birefringence is their spread.", "Tensors have x along a and y in the plane of a and b, and a Born tensor is that of the atom at its site's listed position, with a row for each direction of the field.", "The listed frequencies are harmonic, at Γ and transverse, with each degenerate set given once. Stability away from Γ wasn't calculated."], "caution": "Some of these results are doubtful; see the notes after them.", "values": {"static_permittivity": 57.9, "electronic_permittivity": 14.8, "ionic_permittivity": 43.0, "refractive_index": 3.85, "principal_refractive_indices": [3.468, 4.032, 4.032], "birefringence": 0.564, "reflectance_below_the_gap": 0.346, "electronic_polarisability_Å3_per_formula_unit": 15.0, "static_permittivity_tensor": [[74.2, 0, 0], [0, 74.2, 0], [0, 0, 25.1]], "electronic_permittivity_tensor": [[16.3, 0, 0], [0, 16.3, 0], [0, 0, 12.0]], "born_charges_e": [{"site": "Y", "mean": 4.31, "tensor": [[4.66, 0, 0], [0, 4.66, 0], [0, 0, 3.62]]}, {"site": "C", "mean": -5.42, "tensor": [[-6.24, 0, 0], [0, -6.24, 0], [0, 0, -3.79]]}, {"site": "S", "mean": -3.2, "tensor": [[-3.08, 0, 0], [0, -3.08, 0], [0, 0, -3.46]]}], "infrared_active_frequencies_cm-1": [177, 251, 292, 477], "permittivity_that_each_adds": [29.1, 3.57, 9.58, 0.78], "other_optical_frequencies_cm-1": [137, 261], "highest_polar_longitudinal_frequency_cm-1": 535}, "structure": {"cell": {"a": 3.72, "c": 19.074}, "sites": [["Y", "6c", 0, 0, 0.263], ["C", "3a", 0, 0, 0], ["S", "3b", 0, 0, 0.5]], "relaxed_in": "r²SCAN", "starting_structure": "a calculated one from the Alexandria database"}, "ground_state": {"method": "r²SCAN", "program": "dft", "energy_above_hull_meV_per_atom": 0, "magnetic_order": "none"}, "notes_on_the_results": {"notes": ["The k-mesh may be coarse for the vibrations. It wasn't refined further, since a small error in their forces would change the static permittivity by under 4%.", "The least direct gap is only 0.36 eV in r²SCAN, whose gaps are usually too narrow, so the electronic permittivity and the figures that grow with it may be too large. In our tests r²SCAN's ε∞ was 7% above measurement in GaAs, but 29% in Cu₂O, whose band edge has d states.", "Of the 43.0 that the ions add to the mean permittivity, 29.1 comes from the vibration at 177 cm⁻¹ (kinetic energy 65% S, 20% Y and 16% C), 9.58 from that at 292 cm⁻¹ (79% C and 21% S) and 3.57 from that at 251 cm⁻¹ (76% S and 19% Y). The polar vibrations' mean frequency, weighted by what each adds and taken over inverse squares, is 198 cm⁻¹.", "The lowest optical vibration's kinetic energy is 100% Y, and the highest one's 89% C.", "With so narrow a gap the electronic permittivity can be far off.", "The structure's symmetry forbids piezoelectricity.", "The remaining notes are on the crystal's structure and ground state.", "In r²SCAN, a gap as narrow as this crystal's is often half the real one, or less."]}, "run_times": {"this_property": ["r²SCAN DFPT Γ-point phonons, permittivity and Born charges with their ground state (4 atoms, 500 k-points, 2,916-point k-mesh for the density and further k-points of its own for the field's response): 36 s on 16 vCPUs (Intel Xeon)."]}}